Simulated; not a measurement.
{"formula": "RaFe2(PO4)2", "space_group": "P-1", "property": "magnetic ground state among collinear orders", "method": {"name": "r²SCAN+U (U = 2.5 eV on Fe)", "program": "dft", "known_error": "On oxides and halides with a U in our tests, it told rightly whether a magnet has a net moment or is an antiferromagnet in 158 of 184, missed measured ordered moments by 0.3 μB on average, and gave an order to 10 of 11 that really have none."}, "notes": ["The moments are spins alone, and a site's is that within a sphere whose radius is about 0.4 of its atom's shortest bond.", "A label such as O2 counts that element's sites, in the structure's order.", "The values with spin–orbit coupling rest on a further run, with no atom moved and the spins started along c. All the others leave it out.", "The crystal's structure is within 0.1 Å of space group R-3.", "Nearly all the compounds of Ra from which the hull is built are copies of like elements' compounds, so a missing competing phase is likelier than usual.", "In our tests on oxides, the gap in r²SCAN with a U missed measured ones by 0.5 eV on average, and was about as often too wide as too narrow."], "caution": "Some of these results are doubtful; see the notes after them.", "values": {"magnetic_order": "antiferromagnetic", "kind_of_order_is_decided_in_this_method": true, "net_moment_μB_per_formula_unit": 0.0, "site_moments_μB": {"Fe": [3.49, -3.49], "O2": [0.05, -0.05], "O4": [0.05, -0.05]}, "with_spin_orbit": {"sizes_of_spin_moments_μB": {"Fe": 3.48}}, "without_it_on_the_same_k_points": {"sizes_of_spin_moments_μB": {"Fe": 3.49}}, "list_of_orders": [{"order": "spins opposed in half of the Fe–Fe pairs at 2.68 Å, none at 3.08 Å, all at 5.46 Å and none at 8.23 Å", "energy_meV_per_magnetic_atom": -348}, {"order": "the ground state's order (spins opposed in half of the Fe–Fe pairs at 2.68 Å, none at 3.08 Å, all at 5.46 Å and all at 8.23 Å)", "energy_meV_per_magnetic_atom": -348}, {"order": "spins opposed in half of the Fe–Fe pairs at 2.68 Å, none at 3.08 Å, none at 5.46 Å and none at 8.23 Å", "energy_meV_per_magnetic_atom": -346}, {"order": "spins opposed in half of the Fe–Fe pairs at 2.68 Å, all at 3.08 Å, all at 5.46 Å and all at 8.23 Å", "energy_meV_per_magnetic_atom": -340}, {"order": "spins opposed in all of the Fe–Fe pairs at 2.68 Å, all at 3.08 Å, all at 5.46 Å and none at 8.23 Å", "energy_meV_per_magnetic_atom": -321}, {"order": "parallel spins", "energy_meV_per_magnetic_atom": 0}]}, "structure": {"cell": {"a": 4.891, "b": 4.925, "c": 8.508, "alpha": 89.74, "beta": 106.78, "gamma": 120.04}, "sites": [["Ra", "1a", 0, 0, 0], ["Fe", "2i", 0.3366, 0.1679, 0.5089], ["P", "2i", 0.1463, 0.5746, 0.7201], ["O", "2i", 0.0925, 0.8482, 0.6567], ["O", "2i", 0.191, 0.7493, 0.3432], ["O", "2i", 0.2728, 0.6373, 0.909], ["O", "2i", 0.4098, 0.567, 0.6559]], "relaxed_in": "r²SCAN+U (U = 2.5 eV on Fe)", "starting_structure": "a guess, made by putting other elements into another crystal's structure, with its cell estimated from like compounds, by learned potentials and a fit to DFT's volumes"}, "ground_state": {"method": "r²SCAN+U", "program": "dft", "energy_above_hull_meV_per_atom": 0}, "notes_on_the_results": {"notes": ["By their coarse meshes of k-points, the list's energies can be several meV off.", "Spins are opposed in all of the Fe–Fe pairs at 2.80 Å and in none at 2.85 Å. The spins form (100) layers 1.3 to 2.7 Å apart, two up and two down.", "This is the lowest state found from 19 collinear starts. The list's distances and energies, per Fe, are from rougher runs with fewer k-points, on the structure relaxed from parallel spins. With the two compared states relaxed and with the full k-points, this state lies 407 meV per Fe below parallel spins. The list leaves out further states, from −339 up.", "The electrons with a U may settle in several states, and this is the lowest that a search found in this cell."]}}